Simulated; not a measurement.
{"formula": "Zr2Ta3Mo", "space_group": "R-3m", "property": "optical response and colour of a metal", "method": {"name": "r²SCAN", "program": "dft", "known_error": "In our tests on 21 metals, its reflectance near 633 nm missed the measured one by 4 percentage points in the median, but by 19 to 28 in copper, TiN and AuAl₂, and in an earlier test by 38 in VN."}, "notes": ["The spectrum is that of independent particles, without local fields or spin–orbit coupling. The free electrons' damping isn't calculated, but taken as 0.1 eV. The transitions between bands are smeared by 0.1 eV, and their lifetimes, which would smooth peaks and dips, are left out.", "A reflectance is a flat surface's at normal incidence, and the colour is that of its mirror reflection in daylight. They and ε are means over polarisations. The film is free-standing and has that mean ε, and the sunlight is AM1.5G. The sphere is far smaller than the wavelength, and a value for a range is a mean over photon energy. The dip is the lowest clear local minimum from 390 to 750 nm, and its place is only rough.", "The lowest plasmon is taken as the first energy at which ε₁ rises through zero with an ε₂ under 2, or under 5 if that zero is sharp. The strongest peak of energy loss can lie far higher. Over 8 eV ε₁ often grazes zero, so the plasmon can be many eV wide, and another zero could have counted. Its energy hasn't been tested against measurement."], "values": {"unscreened_plasma_energy_of_free_electrons_eV": 3.73, "least_unscreened_plasma_energy_over_polarisations_eV": 3.61, "polarisation_of_plasmon_and_onset": "none, as they are those of the mean ε", "lowest_plasmon_eV": 19.07, "interband_onset_eV": null, "reflectance_percent": {"450 nm": 61, "550 nm": 60, "633 nm": 58, "650 nm": 58}, "permittivity_at_633_nm": {"ε1": 4.2, "ε2": 29}, "dip_in_reflectance": {"wavelength_nm": 720, "reflectance_percent": 56}, "interband_ε2": {"0.5 eV": 97, "0.75 eV": 64, "1 eV": 43, "1.25 eV": 31, "1.5 eV": 28, "2 eV": 29, "3 eV": 19, "5 eV": 11}, "colour_CIELAB": {"L*": 82, "a*": -2, "b*": -1, "C*": 2}, "sunlight_absorbed_by_an_opaque_piece_percent": 38, "daylight_through_a_10_nm_film_percent": 14, "width_of_hyperbolic_range_eV": 0.0, "absorption_of_a_small_sphere_in_water_um2_per_um3": {"400 to 700 nm": 10, "700 to 1350 nm": 4.5}, "mean_interband_ε2_from_800_to_2500_nm": 49}, "structure": {"cell": {"a": 5.661, "c": 12.779}, "sites": [["Zr", "6c", 0, 0, 0.3745], ["Ta", "9d", 0.5, 0, 0.5], ["Mo", "3a", 0, 0, 0]], "relaxed_in": "r²SCAN", "starting_structure": "a guess, made by putting other elements into another crystal's structure, and relaxing or resizing it with learned potentials"}, "ground_state": {"method": "r²SCAN", "program": "dft", "energy_above_hull_meV_per_atom": 45, "magnetic_order": "none"}, "notes_on_the_results": {"notes": ["The free electrons' plasma energy is 3.73 eV (3.6 across c and 4.0 along c). The mean ε₁ first rises through zero at 1.41 eV, but with an ε₂ of 29 that is too damped to count as a plasmon. The lowest zero that is sharp, or has little loss, is the plasmon at 19.07 eV.", "The mean ε₂ of the transitions between bands is already over 1 at 0.3 eV, the lowest energy that is looked at, so no onset is given. A clear window, in which it stays under 1 just above the plasmon, is looked for only where the plasmon lies under 5 eV.", "At 633 nm, depending on the polarisation, it reflects 57% across c and 59% along c, a contrast of 2 points.", "The absorption of a small sphere of it in water has no strong, clear peak between 0.5 and 5 eV, but rises to 49 μm² per μm³ by 5 eV. The sphere's plasmon needs ε₁ near −3.5 and a small ε₂.", "From 1.37 eV to 1.49 eV, ε₁ is negative for one polarisation and positive for another. But to count as hyperbolic it has to be larger in size than ε₂ in both, and no such range is 0.05 eV wide. Within that stretch it comes nearest at 1.43 eV, where ε is 1.6 + 27i across c and −1.9 + 33i along c."]}, "run_times": {"this_property": ["r²SCAN single point with independent-particle optics (6 atoms, 8×8×8 k-mesh, 105 bands, k·p interpolation between the k-points): 38 s on 4 vCPUs (AMD EPYC)."]}}